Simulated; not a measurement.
{"formula": "C17H18N2S2", "space_group": "P-1", "property": "effective masses", "method": {"name": "r²SCAN+rVV10 without spin–orbit coupling or phonons, as the bare bands' conductivity masses, averaged over each edge's carriers at 300 K", "program": "The DFT code and BoltzTraP2 26.3.1"}, "notes": ["A carrier's mass is the harmonic mean over directions.", "The distance to the next band is the least at one k-point, among the states within 0.1 eV of the edge.", "Coordinates of k are in the reciprocal axes of the conventional cell.", "The remaining notes are on the crystal's structure and ground state.", "In a crystal of molecules, the gap in r²SCAN+rVV10 was typically 35 to 45% narrower than by G₀W₀ in our tests."], "values": {"electron_mass_mₑ": 4.6, "electron_masses_by_direction_mₑ": {"at 2° from c": 1.9, "at 20° from the normal to the bc plane": 12, "at 21° from [110]": 24}, "electron_density_of_states_mass_mₑ": 6.6, "effective_density_of_conduction_states_at_300_K_per_cm3": 4.3e+20, "conduction_bottom_at": "zone-boundary point k = (0, 0, 0.5)", "distance_to_the_next_conduction_band_eV": 0.02, "hole_mass_mₑ": 4.7, "hole_masses_by_direction_mₑ": {"at 9° from [10−1]": 3.1, "at 15° from [101]": 4.9, "at 9° from the normal to the ac plane": 9.4}, "hole_density_of_states_mass_mₑ": 5.2, "effective_density_of_valence_states_at_300_K_per_cm3": 3e+20, "valence_top_at": "near k = (0.11, 0.11, 0.15)", "distance_to_the_next_valence_band_eV": 0.03}, "structure": {"cell": {"a": 8.078, "b": 9.689, "c": 10.031, "alpha": 85.46, "beta": 78.06, "gamma": 83.04}, "sites": [["C", "2i", 0.0195, 0.1726, 0.2383], ["C", "2i", 0.0304, 0.1481, 0.3748], ["C", "2i", 0.0577, 0.2026, 0.0128], ["C", "2i", 0.1018, 0.79, 0.5299], ["C", "2i", 0.1166, 0.7407, 0.8026], ["C", "2i", 0.1398, 0.1984, 0.8683], ["C", "2i", 0.1503, 0.3241, 0.7896], ["C", "2i", 0.2069, 0.0737, 0.8075], ["C", "2i", 0.229, 0.3243, 0.6528], ["C", "2i", 0.2492, 0.4606, 0.1451], ["C", "2i", 0.2418, 0.7087, 0.5688], ["C", "2i", 0.2509, 0.6827, 0.7053], ["C", "2i", 0.2806, 0.5081, 0.277], ["C", "2i", 0.2852, 0.0744, 0.6702], ["C", "2i", 0.2994, 0.0646, 0.1058], ["C", "2i", 0.2975, 0.1996, 0.5929], ["C", "2i", 0.3082, 0.9202, 0.1766], ["H", "2i", 0.1367, 0.0863, 0.4077], ["H", "2i", 0.094, 0.804, 0.4231], ["H", "2i", 0.1, 0.4209, 0.8375], ["H", "2i", 0.1363, 0.4054, 0.1624], ["H", "2i", 0.1672, 0.5703, 0.3292], ["H", "2i", 0.198, 0.9756, 0.867], ["H", "2i", 0.2316, 0.5481, 0.0717], ["H", "2i", 0.2275, 0.8564, 0.138], ["H", "2i", 0.2368, 0.4225, 0.5932], ["H", "2i", 0.2675, 0.9236, 0.2869], ["H", "2i", 0.3082, 0.4188, 0.3457], ["H", "2i", 0.3355, 0.9763, 0.6245], ["H", "2i", 0.3433, 0.6642, 0.4906], ["H", "2i", 0.3511, 0.0577, -0.0028], ["H", "2i", 0.356, 0.6173, 0.7373], ["H", "2i", 0.3591, 0.2003, 0.4859], ["H", "2i", 0.3875, 0.5711, 0.2575], ["H", "2i", 0.4385, 0.8698, 0.1555], ["N", "2i", 0.0889, 0.7241, 0.943], ["N", "2i", 0.1283, 0.1338, 0.1181], ["S", "2i", 0.4281, 0.35, 0.0527], ["S", "2i", 0.4392, 0.1701, 0.1712]], "relaxed_in": "r²SCAN+rVV10", "starting_structure": "a measured one from the Crystallography Open Database"}, "ground_state": {"method": "r²SCAN+rVV10", "program": "dft", "energy_above_hull_meV_per_atom": 151, "magnetic_order": "none"}, "notes_on_the_results": {"on_the_method": {"known_error": "We have no test on crystals of molecules or on bands as narrow as its electrons' and holes', whose masses depend strongly on the functional, and whose real carriers often hop as small polarons."}}, "run_times": {"this_property": ["r²SCAN+rVV10 single point with band energies, 6 runs (78 atoms, 12 k-points): from 11 s (bands at 1 k-point) to 1.9 min (bands at 320 k-points) on 16 vCPUs (Intel Xeon), summing to 5.8 min.", "BoltzTraP2, band interpolation and Boltzmann transport (78 atoms, 8 bands, 550 irreducible k-points): 6 s on 4 vCPUs (Intel Xeon).", "Together these used 94 vCPU-minutes."]}}